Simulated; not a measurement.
{"formula": "NiPdUO6", "space_group": "P4_2nm", "property": "refractive index and optical absorption", "method": {"name": "r²SCAN+U by independent particles, moved to HSE06's gap, without excitons, local fields, phonons or spin–orbit coupling", "program": "dft", "known_error": "We have no test on magnets, and in our tests on 54 other crystals with direct gaps over 1.2 eV, it missed the refractive index measured below the gap by 3% on average."}, "notes": ["Spin–orbit coupling, which is left out, narrows the band gap by an estimated 0.08 eV, and may move the onsets by as much.", "The onsets share the error of HSE06's gap. In our tests on 44 magnetic insulators of 3d metals, HSE06 missed the measured gap, mostly an edge of absorption, by 0.7 eV on average, and was usually too wide.", "The remaining notes are on the crystal's structure and ground state.", "In our tests on oxides of divalent Mn or Ni, the gap in r²SCAN with a U was mostly too narrow, by up to 1.8 eV.", "r²SCAN+U can choose the wrong magnetic order, or give one to a crystal that really has none."], "caution": "Some of these results are doubtful; see the notes after them.", "structure": {"cell": {"a": 4.744, "c": 9.408}, "sites": [["Ni", "2a", 0, 0, 0], ["Pd", "2a", 0, 0, 0.3345], ["U", "2a", 0, 0, 0.6688], ["O", "4c", 0.1871, 0.1871, 0.1709], ["O", "4c", 0.1947, 0.1947, 0.4985], ["O", "4c", 0.2016, 0.2016, 0.8351]], "relaxed_in": "r²SCAN+U (U = 2.4 eV on Ni and 1 eV on uranium)", "starting_structure": "a calculated one from the Alexandria database"}, "values": {"refractive_index_at_long_wavelengths": 2.66, "electronic_permittivity": 7.09, "refractive_index_at_589_nm": 2.97, "refractive_index_at_589_nm_by_polarisation": {"across c": 2.96, "along c": 2.98}, "birefringence_at_long_wavelengths": 0.086, "birefringence_at_589_nm": 0.018, "abbe_number": null, "onset_of_direct_absorption_at_1_per_μm_eV": 2.46, "onset_above_band_gap_eV": 0.09, "onset_of_direct_absorption_at_10_per_μm_eV": 2.69, "direct_absorption_at_589_nm_per_μm": 0, "efficiency_of_an_ideal_solar_cell_0.5_μm_thick_by_direct_absorption_percent": 12.8}, "ground_state": {"method": "r²SCAN+U", "program": "dft", "energy_above_hull_meV_per_atom": 20, "magnetic_order": "antiferromagnetic"}, "notes_on_the_results": {"notes": ["Every transition is moved up by 1.04 eV, which makes the least direct gap 2.44 eV, as in HSE06. The band gap in HSE06 is 2.37 eV, and without phonons nothing is absorbed between the two.", "The transition across r²SCAN+U's least direct gap is forbidden or nearly so: its Kane energy 2|p|²/m is under 0.01 eV. The first transition at that point whose mean Kane energy is 1 eV or more lies 1.86 eV higher.", "The polarisations' onsets lie close together: their spread, from where one reaches 1 per μm to where all do, is 0.07 eV.", "Up to 9 eV, the mean ε₂, smoothed by 0.1 eV, has a peak of 8.2 at 4.1 eV.", "The mean index rises by 0.4392 from 656 to 486 nm, for an Abbe number of 4.5, which doesn't count, since the crystal absorbs at or near those wavelengths.", "Sunlight (AM1.5G) offers 7.9 mA/cm² above the band gap of 2.37 eV, of which a film 500 nm thick on a mirror, with no reflection at its front, absorbs 6.7 by direct transitions. With only the radiative loss of a perfect absorber with that gap, a film's efficiency would be 12.8%.", "In a magnet one shift for all transitions is crude, and those within an ion's own shell, which colour many such crystals, are missing. If p, d or f levels of uranium form a band edge, spin–orbit coupling mixes them, which can brighten a weak or forbidden transition, though not one that parity forbids. r²SCAN+U misplaces the f levels of uranium, so the transitions from or to them are unreliable.", "The order of its spins splits polarisations that the given structure makes alike, so the spread of the onsets is unsure, and the birefringence may owe something to that order."]}, "run_times": {"this_property": ["HSE06 single point with band energies (36 atoms, 45 k-points, bands at 10 k-points, spin-polarised): 33 min on 32 vCPUs (Intel Xeon).", "r²SCAN+U single point with independent-particle optics, 2 runs (36 atoms, 96 k-points, spin-polarised): 3.0 min (1 k-point for the optics, 133 empty bands) and 87 min (185 empty bands, k·p interpolation between the k-points) on 16 vCPUs (Intel Xeon).", "Together these used 42 vCPU-hours."]}}